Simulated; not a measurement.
{"formula": "Na3Cr3MoO8", "space_group": "C2/m", "property": "effective masses", "method": {"name": "r²SCAN+U without spin–orbit coupling or phonons, as the bare bands' conductivity masses, averaged over each edge's carriers at 300 K", "program": "The DFT code and BoltzTraP2 26.3.1"}, "notes": ["A carrier's mass is the harmonic mean over directions.", "The distance to the next band is the least at one k-point, among the states within 0.1 eV of the edge.", "The moments are held in their order, which a real crystal may have lost at 300 K. Another order, even of nearly the same energy, can halve or double a heavy mass.", "Values are capped at 50 mₑ. A heavier mass is only rough, and the interpolation's noise can make it far too light.", "These masses can depend strongly on the U, and with the same U two codes differed by a quarter in one of our tests. Real carriers in such a crystal may hop as small polarons, which are left out.", "The remaining notes are on the crystal's structure and ground state.", "The gap in r²SCAN+U may be too narrow, but a U on Mo or W can also open a gap in a crystal that is really a metal.", "r²SCAN+U can choose the wrong magnetic order, or give one to a crystal that really has none."], "caution": "Some of these results are doubtful; see the notes after them.", "structure": {"cell": {"a": 10.462, "b": 5.945, "c": 6.432, "beta": 122.82}, "sites": [["Na", "2a", 0, 0, 0], ["Na", "4e", 0.25, 0.25, 0], ["Cr", "2d", 0, 0.5, 0.5], ["Cr", "4f", 0.25, 0.25, 0.5], ["Mo", "2c", 0, 0, 0.5], ["O", "4i", 0.2366, 0, 0.6964], ["O", "4i", 0.2699, 0, 0.3049], ["O", "8j", 0.0199, 0.2489, 0.3072]], "relaxed_in": "r²SCAN+U (U = 1 eV on Cr and 2.7 eV on Mo)", "starting_structure": "a calculated one from the Alexandria database"}, "values": {"electron_mass_mₑ": 2.4, "electron_masses_by_direction_mₑ": {"along b": 0.88, "along c": 7.2, "normal to the bc plane": "over 50"}, "electron_density_of_states_mass_mₑ": 4.7, "effective_density_of_conduction_states_at_300_K_per_cm3": 2.5e+20, "distance_to_the_next_conduction_band_of_its_spin_eV": 0.87, "hole_mass_mₑ": 20, "hole_masses_by_direction_mₑ": {"along b": 12, "at 17° from a": 21, "at 17° from the normal to the ab plane": "over 50"}, "hole_density_of_states_mass_mₑ": 17, "effective_density_of_valence_states_at_300_K_per_cm3": 1.8e+21, "distance_to_the_next_valence_band_of_its_spin_eV": 0.0}, "ground_state": {"method": "r²SCAN+U", "program": "dft", "energy_above_hull_meV_per_atom": 52, "magnetic_order": "antiferromagnetic"}, "notes_on_the_results": {"notes": ["Electrons: 0.88 mₑ along b, 7.18 along c and 4200 normal to the bc plane, with a harmonic mean of 2.35. Their density-of-states mass, with all bands and valleys, is 4.68 mₑ. At the edge's own wavevector, the next band of its spin lies 0.93 eV higher. Among the states within 0.1 eV of the edge, that vertical distance falls to about 0.87 eV.", "Holes: 11.6 mₑ along b, 21.4 at 17° from a and 64 at 17° from the normal to the ab plane, with a harmonic mean of 20.2. Their density-of-states mass, with all bands and valleys, is 17.2 mₑ. At the edge's own wavevector, the next band of its spin lies 0.01 eV lower. Among the states within 0.1 eV of the edge, that vertical distance falls to zero.", "The magnetic cell is twice as large as the crystal's primitive cell. That folds the bands, so the next band can be the same one, brought from another wavevector.", "The remaining notes are on the crystal's structure and ground state.", "In rougher runs, whose k-points may differ, another magnetic order lies only 2.3 meV per Cr or Mo atom above the one that is given, and has a gap in r²SCAN+U that is about 0.4 eV narrower.", "In its magnetic order, a distortion shifts atoms by up to 0.02 Å, which is averaged out in the structure that is given."], "on_the_method": {"known_error": "We have no test on magnets or on bands as narrow as its holes', whose masses depend strongly on the functional and the U, and whose real carriers often hop as small polarons."}}, "run_times": {"this_property": ["r²SCAN+U single point with band energies, 5 runs (30 atoms, 120 k-points, spin-polarised): from 75 s (bands at 53 k-points) to 6.7 min (bands at 320 k-points) on 16 vCPUs, summing to 16 min.", "BoltzTraP2, band interpolation and Boltzmann transport (30 atoms, 10 bands, 565 irreducible k-points): 6 s on 4 vCPUs (AMD EPYC).", "Together these used 4.2 vCPU-hours."]}}